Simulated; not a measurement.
{"material": "amorphous Sc₂O₃", "defect": "interstitial Li", "method": "These results are calculated by density functional theory, in the hybrid HSE06 unless a key names another functional. The film is modelled by 6 periodic cells, with no surface, which were chosen from 11 for a low energy and a wide gap. First the learned potential PET-MAD-S 1.6 quenched them from the melt at about 300 K/ps, with springs to keep hot anions from pairing. r²SCAN then aged each by keeping whichever of over 100 local disturbances lowered it, and r²SCAN+rVV10 relaxed it to zero stress. Plain r²SCAN then relaxed its atoms once more. Each site is a random hollow of a cell. The film only relaxes about the defect, and isn't melted or annealed with it, so an impurity that was there during growth may be bonded otherwise. The search can move the defect by a bond or more, and to another place at each charge. Our plane-wave PAW DFT code relaxed each charge at fixed volume and spin, first in r²SCAN (500 eV) from distorted starts and from the neighbouring charges' structures, and then in HSE06 (450 eV) from the best of those, at Γ. Spin–orbit coupling and zero-point motion are left out. Charged cells have Kumagai and Oba's correction, and vertical levels that of Gake et al., both in our own code, with the film's dielectric constants from perturbation theory in r²SCAN, at Γ in one to three of its cells.", "known_error": "In our tests, mostly on vacancies, H and main-group guests in oxides and nitrides, a site's thermodynamic level in HSE06 moved by 0.05 eV in VASP at the same structures (root mean square), by 0.2 in a cell four times as large, and by 0.2 with 60% more starts, which moved a mean of six sites by 0.1. Most hardly moved, and a few by 1 eV or more. Those starts moved HSE06's vertical levels by 0.4 eV, and formation energies in both HSE06 and r²SCAN by 0.2, apart from two sites in Si₃N₄. Where we compared them, HSE06's gaps of such cells lay from about 1.5 eV under measured ones (SiO₂ and AlN) to about 1 over (Nb₂O₅), so whether a level near an edge is in a real film's gap isn't settled.", "check_against_measurements": "In HSE06, eleven vertical levels in amorphous oxides were 0.9 eV from measured absorption, photoemission and detrapping energies (root mean square), which misses our bar of 0.6, though an absorption also has the attraction that these leave out. The error in a change was 1.2 eV, against 2.1 for predicting none. HSE06's thermodynamic levels in two silicate glasses failed against redox potentials in melts: under 80% of pairs were in order, and changes were worse than predicting none. A melt compensates each charge and these cells don't, and the errors follow the defect's charge, by about 1 eV for each unit.", "definitions": "A level is the Fermi level at which two relaxed charges are equal in energy, whatever barrier lies between them. A vertical level keeps the atoms of its first charge, and has no attraction between electron and hole. Each method's edges are its own highest filled and lowest empty levels of the same cell with nothing added. They can be tail states, and they and the film's own traps can lie on the miscoordinated atoms that a fast quench leaves. U is the level at which a charge gains an electron less that at which it loses one. It is given only at sites where every carrier is on or beside the defect, and the spin on the Li changes in both steps with no bond between anions made or broken, so its mean needn't be the difference of the mean levels. A carrier counts as spread if under about half of it lies in a sphere of 15 atoms' volume. So small a cell can't hold a shallow, hydrogen-like state. A state with no unpaired electron is spin-restricted. Each method has its own state of each charge, which is the lowest that it found, except that one with a spread carrier has to be 0.7 eV lower to count, and one with a carrier trapped elsewhere 0.5 eV. Charges that weren't tried can be lower, as the film itself can trap further carriers. A bond is any contact within 0.45 Å of the covalent radii's sum that no third atom bridges at over 80°. Formation energies have the Fermi level at the method's own valence edge, and exchange atoms with bcc Li. They leave out what the glass itself gained, where undoing the defect shows a gain. If the Li held all the change, its formal valence would be the charge. An atom's spin or share is that in its Voronoi cell.", "charges_tried": ["+1", "0"], "site": "1 of 6", "place_angstrom": [2.94, 1.77, 1.72], "the_host_cells_atoms_by_number_of_bonds_in_r2scan": {"O": {"3": 4, "4": 51, "5": 8}, "Sc": {"5": 5, "6": 28, "7": 9}}, "structure_before_relaxing_made_from_the_r2scan_host": {"lattice_angstrom": [[10.587, -0.174, -0.213], [-0.176, 10.63, -0.289], [-0.214, -0.291, 10.99]], "positions_angstrom": {"O1": [7.48, 3.01, 3.2], "O2": [3.32, 0.96, 7.5], "O3": [-0.55, 3.0, 2.89], "O4": [5.88, 6.0, 7.72], "O5": [9.11, 4.94, 4.16], "O6": [10.63, 7.21, -0.68], "O7": [1.96, 3.74, 3.18], "O8": [6.01, 0.62, 4.4], "O9": [0.87, 6.06, 4.44], "O10": [5.99, 0.37, 7.21], "O11": [0.23, 1.88, 7.98], "O12": [7.01, 1.21, 1.12], "O13": [8.42, 7.66, 8.18], "O14": [2.43, 4.16, 0.59], "O15": [3.97, 6.04, 3.98], "O16": [9.09, 2.67, 5.72], "O17": [1.48, 0.94, 2.59], "O18": [4.4, 0.67, 1.98], "O19": [3.49, 9.2, 10.51], "O20": [4.55, 3.31, 3.71], "O21": [0.5, -0.66, 5.64], "O22": [2.6, 6.56, 9.96], "O23": [5.33, 4.01, 9.64], "O24": [2.89, 8.97, 2.22], "O25": [9.31, 7.38, 5.75], "O26": [5.19, 6.77, 10.14], "O27": [-0.22, 4.79, 1.1], "O28": [3.44, 3.02, 5.84], "O29": [7.9, 5.2, 9.62], "O30": [2.44, 8.06, 5.37], "O31": [6.29, 8.31, 6.71], "O32": [7.9, 6.44, 2.11], "O33": [9.21, 9.9, 1.28], "O34": [9.3, -0.58, 9.27], "O35": [10.46, 4.31, 9.16], "O36": [2.51, 6.45, 1.64], "O37": [7.63, 8.29, 3.86], "O38": [5.74, 8.94, 1.67], "O39": [5.2, 6.13, 1.6], "O40": [1.0, 9.9, 7.99], "O41": [2.87, 3.74, 8.76], "O42": [10.04, 1.95, 0.08], "O43": [3.47, 8.77, 7.67], "O44": [2.17, 1.66, -0.06], "O45": [3.41, 0.31, 4.92], "O46": [8.41, 10.31, 6.4], "O47": [7.67, 4.02, 0.64], "O48": [0.85, 4.42, 6.59], "O49": [7.68, 2.36, 9.05], "O50": [4.76, 1.13, 10.14], "O51": [6.19, 9.74, 9.3], "O52": [3.43, 5.86, 6.79], "O53": [4.94, 3.3, 1.1], "O54": [5.1, 8.5, 4.46], "O55": [0.17, 8.19, 3.0], "O56": [0.59, 7.31, 7.88], "O57": [0.76, 9.56, 10.6], "O58": [7.57, 7.7, 10.86], "O59": [9.23, 0.4, 3.84], "O60": [1.06, 2.11, 5.28], "O61": [6.05, 3.31, 6.33], "O62": [6.46, 5.66, 4.92], "O63": [8.41, 4.9, 7.05], "Sc64": [0.43, 0.69, 9.72], "Sc65": [6.79, 9.69, 5.19], "Sc66": [2.12, 2.69, 7.25], "Sc67": [1.84, 8.38, 9.21], "Sc68": [9.62, 8.96, -0.51], "Sc69": [0.35, 4.0, 4.53], "Sc70": [4.34, 7.64, 6.19], "Sc71": [6.87, 6.0, 0.25], "Sc72": [2.42, 10.6, 0.84], "Sc73": [9.07, 3.46, 10.37], "Sc74": [7.63, 3.8, 5.05], "Sc75": [2.07, 7.37, 3.38], "Sc76": [7.68, 0.33, 8.44], "Sc77": [1.48, 6.38, 6.34], "Sc78": [4.59, -0.18, 8.61], "Sc79": [3.7, 4.7, 2.22], "Sc80": [9.48, 6.92, 3.88], "Sc81": [7.75, 8.57, 1.82], "Sc82": [3.38, 2.72, 10.42], "Sc83": [9.91, 3.48, 7.35], "Sc84": [4.92, 1.54, 5.99], "Sc85": [3.99, 7.6, 0.64], "Sc86": [2.63, 2.05, 4.07], "Sc87": [4.37, 9.93, 3.23], "Sc88": [5.88, 6.88, 3.39], "Sc89": [9.96, 0.89, 5.66], "Sc90": [6.76, 4.19, 8.17], "Sc91": [5.75, 2.14, 2.66], "Sc92": [8.86, 1.32, 2.06], "Sc93": [9.84, 8.84, 7.05], "Sc94": [1.0, 2.92, 1.47], "Sc95": [9.56, 6.1, 8.72], "Sc96": [1.3, 5.83, 0.1], "Sc97": [4.56, 4.62, 5.35], "Sc98": [8.75, 4.43, 2.25], "Sc99": [5.46, 10.43, 0.2], "Sc100": [2.15, 9.95, 6.21], "Sc101": [6.19, 2.47, 10.73], "Sc102": [4.03, 5.48, 8.83], "Sc103": [7.51, 6.69, 6.39], "Sc104": [6.52, 7.75, 8.96], "Sc105": [0.09, 10.14, 3.21], "Li106": [2.94, 1.77, 1.72]}}, "gap_in_hse06_ev": 5.59, "gap_in_r2scan_ev": 4.3, "levels": [{"charges": "+1/0", "above_valence_edge_in_hse06_ev": 4.87, "below_conduction_edge_in_hse06_ev": 0.72, "above_valence_edge_in_r2scan_ev": 3.97, "notes_on_hse06": ["Here a carrier lies mainly on the film's atoms beyond the defect's first neighbours at charge 0, in a trap that the film has anyway or that the defect made."]}], "gained_by_the_glass_itself_in_hse06_ev": 0.02, "states_in_hse06": [{"charge": "+1", "unpaired_electrons": 0, "lowest_of_the_charges_tried_at_fermi_levels": "below 4.87 eV", "formation_energy_in_r2scan_ev": -2.74, "correction_included_in_hse06_ev": 0.13, "bonds_of_the_added_Li": "O at 1.71, O at 1.78, O at 1.85, O at 1.91 Å", "unpaired_electrons_tried_in_either_method": [0], "starts": {"HSE06": 2, "r²SCAN": 9}, "largest_force_ev_per_angstrom": 0.036, "relaxed_positions_of_atoms_that_moved_over_0.15_angstrom": {"O16": [8.97, 2.6, 5.84], "O41": [2.78, 3.87, 8.59], "O42": [10.19, 2.03, -0.16], "O59": [9.15, 0.35, 3.98], "Sc72": [2.34, 10.41, 0.92], "Sc82": [3.33, 2.89, 10.15], "Sc92": [8.74, 1.31, 2.31], "Li106": [3.95, 1.76, 0.83]}}, {"charge": "0", "unpaired_electrons": 1, "carriers": "some trapped elsewhere in the film", "lowest_of_the_charges_tried_at_fermi_levels": "above 4.87 eV", "formation_energy_in_r2scan_ev": 1.22, "bonds_of_the_added_Li": "O at 1.72, O at 1.77, O at 1.86, O at 1.92 Å", "atoms_with_most_spin": [{"atom": "Sc81", "spin": 0.37, "from_the_added_atom_angstrom": 5.5, "bonds": "O at 2.06, O at 2.07, O at 2.08, O at 2.27, O at 2.28 Å"}, {"atom": "Sc99", "spin": 0.33, "from_the_added_atom_angstrom": 2.7, "bonds": "O at 2.14, O at 2.15, O at 2.16, O at 2.16, O at 2.25, O at 2.47 Å"}], "other_minima": [{"uncorrected_energy_over_this_in_hse06_ev": 0.35, "unpaired_electrons": 1}], "unpaired_electrons_tried_in_either_method": [1], "starts": {"HSE06": 3, "r²SCAN": 15}, "largest_force_ev_per_angstrom": 0.026, "relaxed_positions_of_atoms_that_moved_over_0.15_angstrom": {"O1": [7.36, 3.19, 3.29], "O16": [8.96, 2.57, 5.81], "O19": [3.48, 9.09, 10.64], "O24": [2.49, 9.2, 2.54], "O33": [9.4, 9.83, 1.18], "O38": [5.53, 8.66, 1.79], "O39": [5.24, 5.99, 1.54], "O41": [2.79, 3.85, 8.61], "O59": [9.33, 0.3, 3.7], "Sc72": [2.34, 10.44, 0.88], "Sc82": [3.35, 2.88, 10.18], "Sc85": [4.08, 7.49, 0.55], "Sc89": [9.91, 0.86, 5.5], "Sc91": [5.84, 2.08, 2.78], "Sc92": [9.02, 1.16, 1.86], "Sc99": [5.65, 10.25, 0.35], "Sc105": [0.26, 10.04, 3.19], "Li106": [4.03, 1.69, 0.81]}}]}